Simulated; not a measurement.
{"formula": "ThOS", "space_group": "P4/nmm", "property": "relaxed structure and ground state", "method": {"name": "vdW-DF-cx", "program": "VASP 6.6.1", "in_general": "The crystal is relaxed with density functional theory in VASP, a plane-wave PAW code, using vdW-DF-cx, a nonlocal van der Waals functional, with spin. DFT starts from a learned potential's guess (PET-MAD or PET-OMat) where that lies near the starting structure, and from the starting structure too where the guess goes far. A few collinear magnetic orders are tried wherever a moment survives, and the relaxation keeps the starting symmetry unless such an order lowers it. All this is at 0 K, for perfectly ordered crystals, without zero-point energy, spin–orbit coupling or a Hubbard U. VASP gives the energies, forces and stresses, and our own optimiser moves the atoms and the cell, with the stress corrected for the finite cutoff."}, "notes": ["Thorium has no stable isotope, so this crystal is radioactive."], "values": {"volume_Å3_per_atom": 17.48, "density_g_per_cm3": 8.87, "formation_energy_eV_per_atom": -3.186, "band_gap_eV": 1.02, "least_direct_gap_eV": 1.02, "magnetic_order": "none"}, "structure": {"origin_choice": 2, "cell": {"a": 3.948, "c": 6.727}, "sites": [["Th", "2c", 0.25, 0.25, 0.2006], ["O", "2a", 0.75, 0.25, 0], ["S", "2c", 0.25, 0.25, 0.6386]], "relaxed_in": "vdW-DF-cx", "starting_structure": "a measured one from the Crystallography Open Database", "before_relaxation": {"space_group": "P4/nmm", "origin_choice": 2, "cell": {"a": 3.958, "c": 6.747}, "sites": [["Th", "2c", 0.25, 0.25, 0.2008], ["O", "2a", 0.75, 0.25, 0], ["S", "2c", 0.25, 0.25, 0.6383]]}}, "measured": ["Measured at 100 K: a = 3.958 Å and c = 6.747 Å (Koscielski et al., Inorganic Chemistry, 2012; COD 4329799). The relaxed volume is 0.8% smaller. In the measured cell, the relaxed fractional coordinates put every atom within 0.01 Å of its measured place."], "notes_on_the_results": {"notes": ["Relaxed ThOS: space group P4/nmm, 6 atoms in the primitive cell, 17.48 Å³ per atom, 8.87 g/cm³", "Neighbours: Th has 4 O at 2.39 Å and 5 S (1 at 2.95 and 4 at 2.99 Å) [1 more S at 3.78 Å]. O has 4 Th at 2.39 Å. S has 5 Th (1 at 2.95 and 4 at 2.99 Å). The shortest Th–Th distance is 3.88 Å.", "Formation energy: −3.186 eV per atom, from fcc Th (space group Fm-3m), O₂ molecules and orthorhombic S₈ (space group Fddd).", "Magnetism: no moments survive from a start with parallel spins.", "Band gap (vdW-DF-cx): 1.02 eV, direct, at Γ."]}, "run_times": {"this_calculation": ["VASP, vdW-DF-cx single point, 2 runs (6 atoms): 39 s (192 k-points) and 45 s (75 k-points, spin-polarised, light settings) on 16 vCPUs (AMD EPYC).", "The learned potential PET-OMat, finite-difference Hessian to precondition DFT's relaxation (6 atoms): 8 s on 4 vCPUs (AMD EPYC).", "VASP, vdW-DF-cx relaxation (6 atoms, 75 k-points, 4 steps): 69 s on 16 vCPUs (AMD EPYC).", "VASP, vdW-DF-cx single point with band energies (6 atoms, 96 k-points, bands at 81 k-points): 41 s on 16 vCPUs (AMD EPYC).", "Together these used 52 vCPU-minutes."]}}